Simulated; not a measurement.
{"formula": "V2MoSe6", "space_group": "C2/m", "property": "Bader charges", "method": {"name": "r²SCAN+rVV10, with Bader's analysis of the density", "program": "our DFT code", "known_error": "In our tests on over 100 crystals, our DFT code's and VASP's mean charges of an element differed by 0.01 e in the median, and by about 0.3 e at most, in perchlorates, where our DFT code's match a calculation with all the electrons."}, "notes": ["Sites are numbered by element in the order of the structure's list, and are given only where an element's atoms differ by 0.05 e or more.", "A Bader charge is not an oxidation state: in a salt it's usually smaller, and in an alloy it also counts how the atoms share the space.", "Our own script averages the atoms' charges, and gives any maximum of the density on a bond between two like atoms of a non-metal or metalloid to those atoms.", "Electrons between the atoms, as in an electride, count as an atom's unless the density has a maximum there.", "The remaining notes are on the crystal's structure and ground state.", "r²SCAN+rVV10 can give a metal moments that are too large, or that the real one lacks, and can choose the wrong order."], "caution": "The crystal's structure or ground state is in some doubt; see the notes after the results.", "values": {"mean_charges_e": {"V": 1.38, "Mo": 1.03, "Se": -0.63}, "charges_of_unlike_sites_e": {"Se1": -0.63, "Se2": -0.67, "Se3": -0.59}, "mean_basin_volumes_Å3": {"V": 9.4, "Mo": 14.0, "Se": 25.4}}, "structure": {"cell": {"a": 16.064, "b": 3.321, "c": 7.506, "beta": 112.16}, "sites": [["V", "4i", 0.3472, 0, 0.6965], ["Mo", "2a", 0, 0, 0], ["Se", "4i", 0.1695, 0, 0.0803], ["Se", "4i", 0.1728, 0, 0.5663], ["Se", "4i", 0.4964, 0, 0.2551]], "relaxed_in": "r²SCAN+rVV10", "starting_structure": "a calculated one from the Alexandria database"}, "ground_state": {"method": "r²SCAN+rVV10", "program": "our DFT code", "energy_above_hull_meV_per_atom": 85, "magnetic_order": "antiferromagnetic"}, "notes_on_the_results": {"notes": ["The remaining notes are on the crystal's structure and ground state.", "The ground state's bands, in r²SCAN+rVV10, touch or overlap only slightly, and that functional can close a real gap."]}, "run_times": {"this_property": ["Our DFT code, r²SCAN+rVV10 single point with Bader charges (9 atoms, 560 k-points, spin-polarised): 1.9 min on 16 vCPUs (AMD EPYC)."]}}